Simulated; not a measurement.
{"formula": "ScAl3C3", "space_group": "P6_3/mmc", "property": "Seebeck coefficient against doping and temperature", "of": {"carriers": "holes"}, "method": {"name": "Boltzmann equation at a constant relaxation time, on HSE06's bands with spin–orbit coupling, as our own script fitted them to its levels and r²SCAN's", "program": "The DFT code and BoltzTraP2 26.3.1", "known_error": "In our tests on 16 doped crystals with gaps under 1 eV in r²SCAN, it missed 66 measured coefficients by 20 μV/K in the median, and nine in ten by under 70. Our checks add no k-points between the lines that a note describes, so a value can occasionally be off by several times what they show, above all where many bands cross near an edge, as in a supercell."}, "notes": ["Each mass is that of one parabolic band with as many holes and the same conductivity or Seebeck coefficient. Those are of the holes alone, and count the undoped crystal's own among them.", "The values without an axis are for grains of all orientations side by side.", "While one sign of carrier conducts, the coefficient depends on how the relaxation time changes with energy, and not on its length. The second set of values has scattering in proportion to the density of states, which in doped crystals missed measurements by more, nearly always falling short, and sometimes had the wrong sign.", "The highest power factor is sought among the dopings of 10¹⁷ to 10²¹ per cm³ that give the coefficient the carriers' own sign, and leave the Fermi level within 0.5 eV of the gap.", "Doping only moves the Fermi level in the static crystal's bands, which is crude at 10²¹ per cm³. Phonon drag and polarons are left out, and whether the crystal can be so doped or so heated isn't calculated.", "The remaining notes are on the crystal's structure and ground state.", "In an intermetallic compound, boride, carbide or silicide of a transition metal, the gap in r²SCAN can be too wide as well as too narrow."], "caution": "Some of these results are doubtful; see the notes after them.", "values": {"net_doping_per_cm3": [1e+18, 1e+19, 1e+20, 1e+21], "seebeck_coefficient_microvolt_per_K": {"300 K": [410, 220, 74, 32], "600 K": [501, 308, 134, 56], "900 K": [229, 358, 183, null]}, "seebeck_coefficient_with_scattering_by_density_of_states_microvolt_per_K": {"300 K": [361, 173, 43, -6], "600 K": [449, 255, 87, -11], "900 K": [346, 301, 122, -2]}, "seebeck_coefficient_by_axis_microvolt_per_K": {"a": {"300 K": [416, 225, 80, 53], "600 K": [508, 321, 150, 93], "900 K": [-96, 370, 219, 123]}, "c": {"300 K": [409, 218, 72, null], "600 K": [499, 304, 128, null], "900 K": [447, 353, 169, null]}}, "conductivity_over_relaxation_time_1e18_per_ohm_m_s": {"300 K": [0.079, 0.78, 6.9, 44], "600 K": [0.072, 0.71, 6.5, 43], "900 K": [0.12, 0.66, 6.1, 41]}, "conductivity_over_relaxation_time_by_axis_1e18_per_ohm_m_s": {"a": {"300 K": [0.026, 0.26, 2.5, 29], "600 K": [0.025, 0.25, 2.5, 30], "900 K": [0.074, 0.26, 2.5, 30]}, "c": {"300 K": [0.18, 1.8, 16, null], "600 K": [0.16, 1.6, 15, null], "900 K": [0.22, 1.5, 13, null]}}, "undoped_seebeck_coefficient_microvolt_per_K": {"600 K": -46, "900 K": -58}, "undoped_seebeck_coefficient_with_scattering_by_density_of_states_microvolt_per_K": {"600 K": 302, "900 K": 194}, "undoped_seebeck_coefficient_by_axis_microvolt_per_K": {"a": {"600 K": -510, "900 K": -384}, "c": {"600 K": 489, "900 K": 357}}, "undoped_conductivity_over_relaxation_time_1e18_per_ohm_m_s": {"600 K": 0.0054, "900 K": 0.11}, "undoped_conductivity_over_relaxation_time_by_axis_1e18_per_ohm_m_s": {"a": {"600 K": 0.0043, "900 K": 0.089}, "c": {"600 K": 0.0075, "900 K": 0.14}}, "undoped_carriers_of_each_sign_per_cm3": {"600 K": 3.7e+16, "900 K": 7.9e+17}, "fermi_level_below_the_valence_band_top_eV": {"300 K": [-0.06, 0.01, 0.13, 0.48], "600 K": [-0.18, -0.05, 0.11, 0.47], "900 K": [-0.29, -0.13, 0.08, 0.45]}, "conductivity_mass_in_electron_masses": {"300 K": [0.36, 0.36, 0.41, 0.64], "600 K": [0.39, 0.4, 0.43, 0.66], "900 K": [0.43, 0.43, 0.46, 0.68]}, "seebeck_mass_in_electron_masses": {"300 K": [0.52, 0.53, 0.55, 1.1], "600 K": [0.54, 0.54, 0.56, 0.95], "900 K": [0.57, 0.57, 0.59, null]}, "highest_power_factor_over_relaxation_time_1e10_W_per_m_K2_s": {"300 K": null, "600 K": null, "900 K": null}, "doping_at_that_power_factor_per_cm3": {"300 K": null, "600 K": null, "900 K": null}, "seebeck_coefficient_at_that_power_factor_microvolt_per_K": {"300 K": null, "600 K": null, "900 K": null}, "with_a_coefficient_of_at_least_100_microvolt_per_K": {"highest_power_factor_over_relaxation_time_1e10_W_per_m_K2_s": {"300 K": 4.4, "600 K": 12, "900 K": null}, "doping_at_that_power_factor_per_cm3": {"300 K": 3e+19, "600 K": 9e+19, "900 K": null}, "seebeck_coefficient_at_that_power_factor_microvolt_per_K": {"300 K": 137, "600 K": 139, "900 K": null}}, "gap_of_these_bands_eV": 0.74}, "structure": {"cell": {"a": 3.346, "c": 16.722}, "sites": [["Sc", "2a", 0, 0, 0], ["Al", "2c", "1/3", "2/3", 0.25], ["Al", "4f", "1/3", "2/3", 0.6295], ["C", "2d", "1/3", "2/3", 0.75], ["C", "4f", "1/3", "2/3", 0.0869]], "relaxed_in": "r²SCAN", "starting_structure": "a calculated one from the Materials Project"}, "ground_state": {"method": "r²SCAN", "program": "dft", "energy_above_hull_meV_per_atom": 0, "magnetic_order": "none"}, "notes_on_the_results": {"notes": ["The bands are r²SCAN's, corrected by a fit to HSE06's own levels at 44 k-points. Near the edges the fit misses a point that is left out of it by about 1 meV, on average.", "The bands have a gap of 0.74 eV, against a gap of 0.29 eV in r²SCAN with spin–orbit coupling.", "The sums count the calculated bands' states within 1.2 eV of the band edges, with BoltzTraP2's limit on the Fermi function's argument (fd._FD_XMAX) set to 60. For the second set, our script finds the mean squared velocity at each energy in bins of 0.005 meV, on up to eight randomly shifted k-meshes.", "BoltzTraP2 interpolated the bands from 226 k-points that symmetry leaves distinct, and misses further points near the edges by about 1 meV. The crystal's lattice planes lie up to 16.7 Å apart, so each k-point near a band edge was put on a line of 12 across the zone, at right angles to those planes. As a check, the sums were repeated with lines of half as many, and with a Fourier series that is smoother from one line to the next, each time with other random shifts. That changes the given tables of Seebeck coefficients and conductivities by 5% or less, with a coefficient's size taken as at least 86 μV/K and at most 500. Any that it changes by over 5%, or doesn't give, is null, as is an axis's coefficient wherever its conductivity is. So is any mass or power factor that rests on one, or itself changes by over 10%, or whose best doping isn't settled.", "The undoped crystal's own electrons and holes change the coefficient by 10 μV/K or more up to 10¹⁸ per cm³ at 900 K, and the second set's often at heavier doping and lower temperature too. Those values hang on the gap, and on giving electrons and holes the same relaxation time.", "The undoped values hang on the gap, and the coefficient above all on the assumption that electrons and holes have the same relaxation time. At 600 and 900 K the two sets disagree even in its sign, so the bands alone don't settle it. At 600 K they hold only for a perfect crystal, since a real one's defects can outnumber so few carriers. At 300 K so few carriers cross the gap that they aren't given.", "The remaining notes are on the crystal's structure and ground state.", "The crystal's relaxation began in space group P6_3mc with 14 atoms in the primitive cell, and ended within 0.03 Å of the higher symmetry of space group P6_3/mmc."]}, "run_times": {"this_property": ["r²SCAN+SOC single point with band energies, 4 runs (14 atoms, 162 k-points): from 11 s (bands at 42 k-points) to 20 s (bands at 82 k-points) on 16 vCPUs (AMD EPYC), summing to 54 s.", "Gaussian-process model of a hybrid's correction to the bands, 3 runs: 1 s each on 4 vCPUs (AMD EPYC), summing to 3 s.", "HSE06+SOC single point with band energies, 2 runs (14 atoms, 72 k-points, light settings): 2.4 min (bands at 12 k-points) and 2.9 min (bands at 18 k-points) on 16 vCPUs (AMD EPYC).", "r²SCAN+SOC single point with band energies (14 atoms, 162 k-points, bands at 116 k-points): 21 s on 16 vCPUs (Intel Xeon).", "BoltzTraP2, band interpolation and Boltzmann transport, 3 runs (14 atoms, 8 bands): from 14 s (226 irreducible k-points) to 15 s (184 irreducible k-points) on 4 vCPUs (AMD EPYC), summing to 44 s.", "Together these used 1.8 vCPU-hours."]}}